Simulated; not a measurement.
{"material": "V₃B₂ on ZnO(000-1)", "family": "contacts to zinc oxide and gallium oxide", "design": {"semiconductor": "ZnO", "face": "(000-1)", "contact": "V3B2"}, "name": "V₃B₂ on ZnO(000-1)", "semiconductor": "ZnO", "semiconductor_face": "(000-1)", "contact": "V3B2", "contact_structure": "relaxed from COD 1510850", "contact_space_group": "P4/mbm", "spin": "none, so any magnetic order is left out", "terminating_element": null, "segregated_element": null, "method": "Periodic cells of alternating semiconductor and contact, each with two interfaces and its own orientation of the contact, which takes the strain. The learned potential PET-MAD chose each cell's endings and arrangement. Our DFT code then relaxed all but the semiconductor's middle in r²SCAN (PAW, 480 eV). A barrier joins r²SCAN's Fermi level to the bulk's HSE06 band edges through the electrostatic potential in that middle, with spin–orbit coupling in the valence edge. It is the named face's, and the interface energy is the mean of that face's and the opposite one's. The interface energy is against the bulk semiconductor and the strained contact, whose strain energy is the learned potential's, at the chemical potentials given, which are in the middle of any range that is left free, and against the pure element for any added atoms. That with no reservoir has each cell at the potentials that favour it least, of those that the two crystals allow. A relaxation has settled once its forces are under 0.12 eV/Å and the next step promises under 0.03 eV, or once they are under 0.35 eV/Å and two steps have gained under 0.03 eV.", "check_against_measurements": {"summary": "This method failed its comparison with measurements on such contacts. Against published electron barriers of 28 contacts on ZnO and β-Ga₂O₃, it was 0.57 eV off (root mean square), and 0.28 eV too low on average. The difference between two contacts was 0.75 eV off, which is worse than the 0.25 eV of predicting none, as it makes barriers vary with the metal far more than measured ones do. Compounds and interface energies are unchecked. That comparison came before the search was made to favour stoichiometric faces, and a rerun of most of its cases was still worse than predicting none. The calculated gaps of ZnO and β-Ga₂O₃ are only 2.50 and 4.19 eV, against a measured 3.35 (as quoted in Allen's thesis, University of Canterbury, 2008) and 4.88 (as quoted by Mock et al., Physical Review B 96, 245205, 2017), so hole barriers are probably too low. So these values are this method's, and aren't known to be a real contact's.", "properties": {}}, "notes": ["on this polar face the barrier is rough, as the potential's slope in the semiconductor's middle is followed in a straight line to the face", "every interface is clean and at 0 K; the search lets the outer 3 to 4 Å of each crystal mix, which for a reactive metal can take up most or all of the contact, as that may be only 11 Å thick", "the search is short and can miss the lowest arrangement, and the barriers have no image lowering or band bending", "the k-mesh is shifted to leave out the zone's centre, so states at a band's very edge aren't sampled; a negative barrier means that the Fermi level lies in the band, and its size is rough", "VASP supplied the band edges' small steps from the k-mesh to the true extrema, and the spin–orbit shift", "in choosing the cells, any more or less O than a stoichiometric face has was priced at whichever end of the semiconductor's range of chemical potentials favours it least", "the search could add or remove outer atoms, so the element that meets the contact needn't be the one that usually ends this face"], "caution": "Some of these results are doubtful; see the notes after them.", "electron_barrier_eV": 0.13, "hole_barrier_eV": 2.37, "hse06_band_gap_eV": 2.5, "interface_energy_J_per_m2": -0.34, "interface_energy_with_no_reservoir_J_per_m2": 1.97, "values_are": "means over the cells", "cells_without_a_result": 0, "barrier_standard_error_eV": 0.25, "barrier_standard_error_is": "from these cells' scatter", "chemical_potentials_against_the_elements_eV": {"Zn": -1.64, "O": -1.64, "V": -0.66, "B": -0.99}, "cells": [{"contact_face": "(101)", "contact_strains_percent": [0.5, -1.6], "area_angstrom2": 36.3, "formula": "B15O36V26Zn32", "electron_barrier_eV": 0.38, "hole_barrier_eV": 2.12, "interface_energy_J_per_m2": 0.15, "rough_electron_barrier_at_the_opposite_face_eV": -0.53, "depth_of_the_deepest_atom_whose_bonding_differs_from_the_bulks_angstrom": 5.0, "k_mesh": [6, 4, 1], "largest_force_eV_per_angstrom": 0.028, "relaxation_settled": true, "thickest_mixed_layer_angstrom": 0.5, "contact_atoms": 41, "contact_atoms_over_3.6_angstrom_from_the_semiconductors": 16, "structure_from_the_learned_potential": {"lattice_angstrom": [[4.858, 2.805, 0.0], [-3.239, 5.61, 0.0], [-0.495, -1.222, 33.829]], "species": ["V", "V", "B", "V", "B", "V", "V", "B", "B", "V", "V", "O", "O", "V", "O", "O", "O", "Zn", "Zn", "Zn", "O", "O", "O", "Zn", "Zn", "Zn", "Zn", "Zn", "O", "O", "O", "O", "Zn", "Zn", "Zn", "Zn", "O", "O", "O", "O", "Zn", "Zn", "Zn", "Zn", "O", "O", "O", "O", "Zn", "Zn", "Zn", "Zn", "O", "O", "O", "O", "Zn", "Zn", "Zn", "Zn", "O", "O", "O", "O", "Zn", "Zn", "Zn", "Zn", "O", "O", "O", "O", "Zn", "Zn", "Zn", "O", "O", "O", "Zn", "V", "V", "O", "V", "B", "V", "V", "B", "V", "B", "V", "V", "B", "V", "B", "V", "V", "B", "V", "B", "V", "V", "B", "V", "B", "V", "V", "B", "V", "B"], "cartesian_positions_angstrom": [[1.827, 6.354, -13.67], [-0.265, 4.304, -13.268], [1.06, 8.419, -13.167], [-0.535, 6.799, -12.921], [-2.181, 5.267, -12.533], [2.371, 3.756, -12.332], [0.336, 1.707, -12.024], [1.026, 5.53, -11.81], [0.419, 4.057, -11.192], [-1.709, 3.266, -11.187], [0.96, 7.677, -11.04], [2.137, 2.028, -11.22], [3.687, 4.195, -10.801], [-0.887, 5.674, -10.686], [-0.079, 3.85, -9.917], [-2.369, 4.602, -9.918], [0.083, 6.672, -9.343], [1.681, 6.664, -8.149], [0.024, 4.002, -7.831], [-1.294, 6.488, -7.777], [-3.14, 5.731, -7.476], [1.647, 2.86, -7.493], [-1.633, 2.862, -7.517], [3.296, 3.781, -7.929], [-1.643, 2.83, -5.492], [0.001, 5.584, -5.742], [0.018, -0.001, -5.473], [1.618, 2.809, -5.47], [1.572, 6.532, -4.934], [1.656, 0.929, -4.916], [3.25, 3.757, -4.923], [-0.007, 3.751, -4.913], [1.619, 6.545, -2.929], [1.619, 0.935, -2.929], [3.239, 3.74, -2.929], [0.0, 3.74, -2.929], [-1.619, 2.805, -2.296], [0.0, 5.61, -2.296], [0.0, 0.0, -2.296], [1.619, 2.805, -2.296], [-1.619, 2.805, -0.316], [0.0, 5.61, -0.316], [0.0, 0.0, -0.316], [1.619, 2.805, -0.316], [1.619, 6.545, 0.316], [1.619, 0.935, 0.316], [3.239, 3.74, 0.316], [0.0, 3.74, 0.316], [1.619, 6.545, 2.296], [1.619, 0.935, 2.296], [3.239, 3.74, 2.296], [0.0, 3.74, 2.296], [-1.619, 2.805, 2.929], [0.0, 5.61, 2.929], [0.0, 0.0, 2.929], [1.619, 2.805, 2.929], [-1.623, 2.808, 4.899], [0.007, 5.596, 4.907], [0.002, -0.02, 4.906], [1.605, 2.816, 4.906], [1.622, 6.533, 5.555], [1.619, 0.941, 5.496], [3.242, 3.74, 5.53], [-0.014, 3.729, 5.562], [3.276, 3.763, 7.478], [-1.527, 6.543, 7.45], [1.558, 6.471, 7.541], [-0.067, 3.777, 7.547], [1.627, 2.823, 8.085], [-3.198, 5.594, 8.071], [-0.028, 5.592, 8.161], [3.203, 5.594, 8.259], [-2.763, 5.672, 9.904], [1.644, 3.07, 9.964], [3.029, 5.241, 10.179], [0.105, 1.9, 10.521], [2.014, 6.853, 11.032], [-1.147, 6.184, 11.28], [2.733, 3.548, 12.106], [0.457, 6.699, 12.121], [0.826, 1.785, 12.321], [-0.41, 3.366, 12.432], [-1.769, 4.86, 12.608], [4.459, 3.079, 13.247], [0.716, 4.447, 13.548], [-1.263, 2.427, 13.905], [-0.597, 6.127, 14.04], [1.538, 6.751, 14.359], [-1.172, 4.567, 14.702], [2.725, 2.677, 14.707], [0.68, 0.66, 15.145], [1.982, 4.726, 15.354], [0.37, 3.163, 15.658], [3.622, 4.368, 15.949], [0.074, 5.699, 16.152], [-1.991, 3.644, 16.548], [1.901, 1.781, 16.673], [4.067, 2.379, 16.966], [-1.868, 5.787, 17.274], [2.026, 3.897, 17.474], [-0.037, 1.86, 17.854], [1.268, 5.965, 18.039], [-0.333, 4.39, 18.329], [2.92, 5.614, 18.633], [-0.643, 6.929, 18.785], [-2.701, 4.882, 19.176], [1.186, 3.005, 19.386], [3.353, 3.603, 19.689], [0.654, 1.406, 19.941]]}, "structure_relaxed_in_r2scan": {"lattice_angstrom": [[4.858, 2.805, 0.0], [-3.239, 5.61, 0.0], [-0.533, -1.21, 33.83]], "species": ["V", "V", "B", "V", "B", "V", "V", "B", "B", "V", "V", "O", "O", "V", "O", "O", "O", "Zn", "Zn", "Zn", "O", "O", "O", "Zn", "Zn", "Zn", "Zn", "Zn", "O", "O", "O", "O", "Zn", "Zn", "Zn", "Zn", "O", "O", "O", "O", "Zn", "Zn", "Zn", "Zn", "O", "O", "O", "O", "Zn", "Zn", "Zn", "Zn", "O", "O", "O", "O", "Zn", "Zn", "Zn", "Zn", "O", "O", "O", "O", "Zn", "Zn", "Zn", "Zn", "O", "O", "O", "O", "Zn", "Zn", "Zn", "O", "O", "O", "Zn", "V", "V", "O", "V", "B", "V", "V", "B", "V", "B", "V", "V", "B", "V", "B", "V", "V", "B", "V", "B", "V", "V", "B", "V", "B", "V", "V", "B", "V", "B"], "cartesian_positions_angstrom": [[1.851, 6.328, -13.678], [-0.216, 4.282, -13.274], [1.094, 8.407, -13.176], [-0.503, 6.787, -12.932], [-2.155, 5.24, -12.549], [2.396, 3.747, -12.335], [0.367, 1.676, -12.051], [1.042, 5.498, -11.806], [0.456, 4.006, -11.181], [-1.697, 3.256, -11.17], [1.006, 7.672, -11.093], [2.186, 2.005, -11.218], [3.703, 4.228, -10.774], [-0.854, 5.669, -10.705], [-0.046, 3.813, -9.912], [-2.348, 4.609, -9.925], [0.067, 6.626, -9.289], [1.683, 6.685, -8.166], [0.028, 3.997, -7.865], [-1.319, 6.516, -7.8], [-3.146, 5.749, -7.479], [1.651, 2.869, -7.489], [-1.636, 2.874, -7.531], [3.291, 3.794, -7.948], [-1.648, 2.84, -5.507], [-0.006, 5.571, -5.754], [0.017, 0.0, -5.477], [1.617, 2.812, -5.471], [1.562, 6.532, -4.929], [1.655, 0.928, -4.908], [3.248, 3.765, -4.918], [-0.011, 3.745, -4.901], [1.619, 6.545, -2.929], [1.619, 0.935, -2.929], [3.239, 3.74, -2.929], [0.0, 3.74, -2.929], [-1.619, 2.805, -2.296], [0.0, 5.61, -2.296], [0.0, 0.0, -2.296], [1.619, 2.805, -2.296], [-1.619, 2.805, -0.316], [0.0, 5.61, -0.316], [0.0, 0.0, -0.316], [1.619, 2.805, -0.316], [1.619, 6.545, 0.316], [1.619, 0.935, 0.316], [3.239, 3.74, 0.316], [0.0, 3.74, 0.316], [1.619, 6.545, 2.296], [1.619, 0.935, 2.296], [3.239, 3.74, 2.296], [0.0, 3.74, 2.296], [-1.619, 2.805, 2.929], [0.0, 5.61, 2.929], [0.0, 0.0, 2.929], [1.619, 2.805, 2.929], [-1.617, 2.815, 4.904], [0.012, 5.602, 4.917], [0.008, -0.014, 4.911], [1.612, 2.826, 4.911], [1.629, 6.539, 5.548], [1.624, 0.95, 5.486], [3.25, 3.747, 5.525], [-0.009, 3.734, 5.557], [3.289, 3.776, 7.484], [-1.538, 6.562, 7.451], [1.571, 6.484, 7.551], [-0.058, 3.783, 7.558], [1.638, 2.841, 8.076], [-3.191, 5.602, 8.07], [-0.028, 5.608, 8.128], [3.212, 5.603, 8.253], [-2.762, 5.685, 9.92], [1.696, 3.071, 9.97], [3.068, 5.25, 10.197], [0.156, 1.937, 10.497], [2.001, 6.838, 11.004], [-1.17, 6.156, 11.301], [2.736, 3.547, 12.12], [0.466, 6.7, 12.128], [0.832, 1.773, 12.33], [-0.392, 3.347, 12.441], [-1.771, 4.847, 12.64], [4.452, 3.084, 13.26], [0.703, 4.454, 13.574], [-1.27, 2.437, 13.919], [-0.619, 6.128, 14.057], [1.522, 6.745, 14.375], [-1.176, 4.56, 14.718], [2.727, 2.66, 14.735], [0.666, 0.651, 15.162], [1.976, 4.717, 15.361], [0.361, 3.153, 15.672], [3.613, 4.356, 15.958], [0.058, 5.69, 16.154], [-2.006, 3.641, 16.556], [1.89, 1.767, 16.67], [4.055, 2.369, 16.978], [-1.877, 5.779, 17.278], [2.017, 3.889, 17.477], [-0.04, 1.854, 17.856], [1.262, 5.953, 18.037], [-0.345, 4.38, 18.329], [2.908, 5.603, 18.644], [-0.652, 6.92, 18.779], [-2.712, 4.867, 19.174], [1.172, 2.997, 19.38], [3.346, 3.59, 19.676], [0.646, 1.397, 19.931]]}}, {"contact_face": "(110)", "contact_strains_percent": [0.4, -6.7], "area_angstrom2": 45.4, "formula": "B24O46V44Zn40", "electron_barrier_eV": -0.11, "hole_barrier_eV": 2.61, "interface_energy_J_per_m2": -0.83, "rough_electron_barrier_at_the_opposite_face_eV": 0.1, "k_mesh": [6, 4, 1], "largest_force_eV_per_angstrom": 0.044, "relaxation_settled": true, "thickest_mixed_layer_angstrom": 0.0, "contact_atoms": 68, "contact_atoms_over_3.6_angstrom_from_the_semiconductors": 37, "structure_from_the_learned_potential": {"lattice_angstrom": [[4.858, 2.805, 0.0], [-6.478, 5.61, 0.0], [-0.058, 1.701, 36.608]], "species": ["V", "V", "V", "B", "B", "V", "B", "B", "B", "B", "V", "V", "V", "V", "V", "V", "V", "V", "O", "O", "O", "O", "O", "O", "Zn", "Zn", "Zn", "Zn", "Zn", "O", "O", "O", "O", "O", "Zn", "Zn", "Zn", "Zn", "Zn", "O", "O", "O", "O", "O", "Zn", "Zn", "Zn", "Zn", "Zn", "O", "O", "O", "O", "O", "Zn", "Zn", "Zn", "Zn", "Zn", "O", "O", "O", "O", "O", "Zn", "Zn", "Zn", "Zn", "Zn", "O", "O", "O", "O", "O", "Zn", "Zn", "Zn", "Zn", "Zn", "O", "O", "O", "O", "O", "Zn", "Zn", "Zn", "Zn", "Zn", "O", "O", "O", "O", "O", "Zn", "Zn", "Zn", "Zn", "Zn", "O", "O", "O", "O", "O", "V", "V", "V", "V", "V", "V", "V", "V", "B", "B", "V", "V", "B", "V", "V", "B", "B", "B", "B", "B", "V", "V", "V", "V", "V", "V", "V", "V", "B", "B", "B", "B", "B", "B", "V", "V", "V", "V", "B", "B", "V", "V", "V", "V", "V", "V", "V", "V", "B", "B"], "cartesian_positions_angstrom": [[-1.201, 6.696, -13.457], [-3.623, 5.284, -13.448], [-2.175, 2.776, -13.427], [-3.273, 7.449, -13.402], [-5.677, 6.06, -13.403], [0.252, 4.182, -13.416], [-0.099, 2.004, -13.37], [2.307, 3.394, -13.37], [-1.682, 4.754, -12.549], [-4.123, 3.346, -12.549], [-0.881, 0.518, -12.007], [1.56, 1.9, -11.914], [-2.697, 6.516, -11.32], [-5.158, 5.095, -11.33], [-0.682, 2.983, -11.279], [1.756, 4.394, -11.279], [-2.885, 4.054, -10.903], [-0.46, 5.454, -10.9], [-1.36, 1.323, -10.346], [0.989, 2.89, -10.389], [-4.261, 6.336, -10.221], [-1.377, 6.966, -9.999], [-1.304, 4.134, -9.752], [1.162, 5.558, -9.756], [-0.044, 3.758, -8.11], [-1.614, 6.572, -8.01], [3.254, 3.784, -8.301], [-3.242, 3.651, -7.936], [1.654, 0.973, -8.236], [-3.245, 5.584, -7.553], [1.647, 2.84, -7.624], [0.018, 0.082, -7.595], [-1.601, 2.737, -7.438], [-0.061, 5.598, -7.377], [-3.25, 5.621, -5.529], [-1.603, 2.778, -5.474], [-0.018, 5.604, -5.42], [-0.001, 0.037, -5.577], [1.635, 2.811, -5.601], [1.614, 0.952, -4.939], [-3.226, 3.753, -4.912], [-1.645, 6.583, -4.921], [3.233, 3.713, -4.911], [0.026, 3.717, -4.905], [1.619, 0.935, -2.929], [-3.239, 3.74, -2.929], [-1.619, 6.545, -2.929], [3.239, 3.74, -2.929], [0.0, 3.74, -2.929], [-3.239, 5.61, -2.296], [-1.619, 2.805, -2.296], [0.0, 5.61, -2.296], [0.0, 0.0, -2.296], [1.619, 2.805, -2.296], [-3.239, 5.61, -0.316], [-1.619, 2.805, -0.316], [0.0, 5.61, -0.316], [0.0, 0.0, -0.316], [1.619, 2.805, -0.316], [1.619, 0.935, 0.316], [-3.239, 3.74, 0.316], [-1.619, 6.545, 0.316], [3.239, 3.74, 0.316], [0.0, 3.74, 0.316], [1.619, 0.935, 2.296], [-3.239, 3.74, 2.296], [-1.619, 6.545, 2.296], [3.239, 3.74, 2.296], [0.0, 3.74, 2.296], [-3.239, 5.61, 2.929], [-1.619, 2.805, 2.929], [0.0, 5.61, 2.929], [0.0, 0.0, 2.929], [1.619, 2.805, 2.929], [-3.228, 5.604, 4.896], [-1.616, 2.81, 4.904], [0.009, 5.596, 4.896], [-0.011, -0.014, 4.893], [1.597, 2.799, 4.89], [1.617, 0.923, 5.524], [-3.245, 3.743, 5.548], [-1.607, 6.536, 5.562], [3.225, 3.727, 5.516], [0.002, 3.741, 5.576], [-4.874, 6.526, 7.463], [3.137, 3.782, 7.46], [-1.541, 6.548, 7.512], [-3.199, 3.694, 7.511], [-0.055, 3.705, 7.557], [-1.635, 2.789, 8.149], [4.834, 2.807, 8.12], [-3.217, 5.624, 8.119], [1.592, 2.73, 8.199], [0.03, 5.609, 8.249], [-0.487, 0.712, 9.825], [-3.047, 5.706, 9.95], [0.444, 5.313, 10.13], [1.626, 3.014, 10.138], [-1.991, 2.033, 11.149], [-1.339, 5.652, 11.155], [-3.759, 4.284, 11.204], [-3.782, 7.152, 11.321], [-6.167, 5.708, 11.493], [0.372, 2.874, 12.2], [-0.488, 7.013, 12.413], [-2.925, 5.649, 12.48], [3.731, 2.552, 12.792], [1.294, 1.175, 12.808], [-0.714, 4.591, 12.812], [-3.186, 3.286, 12.948], [-0.941, 2.259, 13.572], [1.477, 3.657, 13.598], [-1.73, 6.418, 14.075], [-4.194, 5.029, 14.082], [-3.681, 6.985, 14.958], [-6.115, 5.584, 14.958], [3.168, 3.547, 14.957], [0.196, 5.867, 14.99], [-2.232, 4.473, 14.992], [0.738, 2.143, 14.986], [-0.171, 3.704, 14.99], [-2.596, 2.313, 14.997], [-1.745, 6.436, 15.889], [-4.179, 5.03, 15.893], [1.5, 3.623, 16.462], [-0.932, 2.22, 16.462], [-3.162, 3.277, 17.038], [-0.732, 4.678, 17.038], [3.722, 2.576, 17.025], [1.293, 1.172, 17.028], [-2.962, 5.734, 17.604], [-0.532, 7.135, 17.607], [2.71, 4.328, 18.186], [0.281, 2.926, 18.183], [-2.192, 7.206, 19.082], [-4.62, 5.804, 19.081], [-3.726, 4.257, 19.084], [-1.298, 5.659, 19.083], [2.222, 2.367, 19.086], [-0.207, 0.964, 19.088], [0.766, 4.888, 19.089], [-1.662, 3.485, 19.09], [2.709, 4.328, 19.993], [0.281, 2.926, 19.992], [-0.529, 7.132, 20.556], [-2.958, 5.728, 20.556], [1.291, 1.177, 21.131], [3.719, 2.579, 21.131], [-3.159, 3.273, 21.142], [-0.73, 4.675, 21.142], [1.491, 3.629, 21.721], [-0.938, 2.228, 21.724], [-4.17, 5.027, 22.261], [-1.74, 6.43, 22.262]]}, "structure_relaxed_in_r2scan": {"lattice_angstrom": [[4.858, 2.805, 0.0], [-6.478, 5.61, 0.0], [-0.064, 1.703, 36.625]], "species": ["V", "V", "V", "B", "B", "V", "B", "B", "B", "B", "V", "V", "V", "V", "V", "V", "V", "V", "O", "O", "O", "O", "O", "O", "Zn", "Zn", "Zn", "Zn", "Zn", "O", "O", "O", "O", "O", "Zn", "Zn", "Zn", "Zn", "Zn", "O", "O", "O", "O", "O", "Zn", "Zn", "Zn", "Zn", "Zn", "O", "O", "O", "O", "O", "Zn", "Zn", "Zn", "Zn", "Zn", "O", "O", "O", "O", "O", "Zn", "Zn", "Zn", "Zn", "Zn", "O", "O", "O", "O", "O", "Zn", "Zn", "Zn", "Zn", "Zn", "O", "O", "O", "O", "O", "Zn", "Zn", "Zn", "Zn", "Zn", "O", "O", "O", "O", "O", "Zn", "Zn", "Zn", "Zn", "Zn", "O", "O", "O", "O", "O", "V", "V", "V", "V", "V", "V", "V", "V", "B", "B", "V", "V", "B", "V", "V", "B", "B", "B", "B", "B", "V", "V", "V", "V", "V", "V", "V", "V", "B", "B", "B", "B", "B", "B", "V", "V", "V", "V", "B", "B", "V", "V", "V", "V", "V", "V", "V", "V", "B", "B"], "cartesian_positions_angstrom": [[-1.194, 6.694, -13.459], [-3.617, 5.282, -13.458], [-2.16, 2.761, -13.447], [-3.264, 7.444, -13.411], [-5.675, 6.052, -13.415], [0.26, 4.176, -13.435], [-0.088, 2.001, -13.377], [2.31, 3.386, -13.377], [-1.676, 4.739, -12.577], [-4.106, 3.336, -12.574], [-0.881, 0.526, -12.027], [1.563, 1.894, -11.886], [-2.696, 6.51, -11.335], [-5.163, 5.085, -11.342], [-0.678, 2.992, -11.299], [1.749, 4.393, -11.302], [-2.89, 4.071, -10.934], [-0.466, 5.471, -10.943], [-1.366, 1.333, -10.333], [0.998, 2.878, -10.379], [-4.238, 6.296, -10.199], [-1.398, 6.994, -9.986], [-1.313, 4.149, -9.771], [1.145, 5.587, -9.777], [-0.058, 3.76, -8.143], [-1.618, 6.576, -8.031], [3.257, 3.777, -8.327], [-3.25, 3.636, -7.958], [1.654, 0.971, -8.247], [-3.246, 5.573, -7.546], [1.638, 2.844, -7.619], [0.015, 0.084, -7.573], [-1.604, 2.731, -7.443], [-0.07, 5.592, -7.374], [-3.252, 5.618, -5.542], [-1.604, 2.776, -5.489], [-0.021, 5.601, -5.429], [-0.001, 0.039, -5.579], [1.633, 2.811, -5.616], [1.616, 0.953, -4.926], [-3.228, 3.75, -4.902], [-1.647, 6.581, -4.909], [3.23, 3.712, -4.898], [0.023, 3.713, -4.895], [1.619, 0.935, -2.929], [-3.239, 3.74, -2.929], [-1.619, 6.545, -2.929], [3.239, 3.74, -2.929], [0.0, 3.74, -2.929], [-3.239, 5.61, -2.296], [-1.619, 2.805, -2.296], [0.0, 5.61, -2.296], [0.0, 0.0, -2.296], [1.619, 2.805, -2.296], [-3.239, 5.61, -0.316], [-1.619, 2.805, -0.316], [0.0, 5.61, -0.316], [0.0, 0.0, -0.316], [1.619, 2.805, -0.316], [1.619, 0.935, 0.316], [-3.239, 3.74, 0.316], [-1.619, 6.545, 0.316], [3.239, 3.74, 0.316], [0.0, 3.74, 0.316], [1.619, 0.935, 2.296], [-3.239, 3.74, 2.296], [-1.619, 6.545, 2.296], [3.239, 3.74, 2.296], [0.0, 3.74, 2.296], [-3.239, 5.61, 2.929], [-1.619, 2.805, 2.929], [0.0, 5.61, 2.929], [0.0, 0.0, 2.929], [1.619, 2.805, 2.929], [-3.225, 5.613, 4.9], [-1.615, 2.82, 4.92], [0.007, 5.607, 4.899], [-0.004, -0.012, 4.897], [1.599, 2.801, 4.896], [1.62, 0.923, 5.521], [-3.252, 3.754, 5.534], [-1.61, 6.541, 5.565], [3.231, 3.728, 5.49], [0.011, 3.754, 5.553], [-4.873, 6.52, 7.473], [3.164, 3.783, 7.446], [-1.546, 6.553, 7.528], [-3.213, 3.707, 7.514], [-0.032, 3.737, 7.554], [-1.623, 2.805, 8.036], [4.837, 2.813, 8.133], [-3.217, 5.63, 8.144], [1.607, 2.739, 8.141], [0.027, 5.629, 8.255], [-0.538, 0.714, 9.842], [-3.039, 5.706, 9.987], [0.46, 5.311, 10.166], [1.584, 3.031, 10.096], [-2.048, 1.98, 11.186], [-1.338, 5.653, 11.173], [-3.766, 4.301, 11.234], [-3.779, 7.139, 11.349], [-6.137, 5.708, 11.494], [0.364, 2.864, 12.196], [-0.495, 7.039, 12.436], [-2.915, 5.653, 12.508], [3.727, 2.561, 12.791], [1.29, 1.18, 12.826], [-0.708, 4.59, 12.843], [-3.185, 3.269, 12.986], [-0.951, 2.261, 13.573], [1.477, 3.651, 13.593], [-1.724, 6.407, 14.088], [-4.194, 5.028, 14.098], [-3.682, 6.986, 14.951], [-6.118, 5.583, 14.958], [3.168, 3.543, 14.965], [0.202, 5.86, 14.998], [-2.233, 4.465, 15.002], [0.734, 2.14, 14.997], [-0.173, 3.7, 14.998], [-2.598, 2.304, 15.014], [-1.746, 6.432, 15.891], [-4.178, 5.032, 15.894], [1.501, 3.619, 16.459], [-0.93, 2.214, 16.459], [-3.16, 3.277, 17.047], [-0.727, 4.676, 17.042], [3.723, 2.568, 17.029], [1.294, 1.165, 17.029], [-2.959, 5.733, 17.612], [-0.533, 7.133, 17.612], [2.711, 4.325, 18.184], [0.281, 2.921, 18.187], [-2.191, 7.202, 19.087], [-4.62, 5.802, 19.086], [-3.725, 4.253, 19.088], [-1.295, 5.656, 19.088], [2.225, 2.366, 19.09], [-0.206, 0.962, 19.096], [0.769, 4.881, 19.092], [-1.662, 3.481, 19.098], [2.709, 4.325, 19.999], [0.281, 2.923, 19.999], [-0.528, 7.131, 20.559], [-2.956, 5.727, 20.562], [1.291, 1.172, 21.139], [3.717, 2.575, 21.138], [-3.157, 3.271, 21.145], [-0.728, 4.675, 21.147], [1.495, 3.625, 21.734], [-0.936, 2.225, 21.738], [-4.167, 5.022, 22.268], [-1.739, 6.425, 22.268]]}}], "notes_on_the_results": {"notes": ["in cells 1 and 2 the two interfaces together hold much more O than the semiconductor's formula gives, as the search could add and remove atoms; a real contact with less O to draw on could have another barrier", "at electron barriers under 0.37 eV the Fermi level is inside r²SCAN's own conduction band, whose electrons may hold the barrier up", "a negative interface energy may mean that the two crystals gain by reacting, or may come from where a free chemical potential was put in its range. The barrier is that of the arrangements found, and another search could give a different one", "the search could add or remove atoms at the chemical potentials given, as if from a reservoir, and the interface energy includes what that gained; had the two crystals been their only source, with pure elements left over, the same cells would give 1.97 J/m², or less if those elements reacted in turn"]}, "run_times": ["structure search with the learned potential PET-MAD, 3 runs (109 to 230 atoms): 727 to 1,148 s each on 16 vCPUs (AMD EPYC).", "r²SCAN relaxation in our DFT code, 2 runs (109 to 154 atoms): 135 to 731 s each on 16 vCPUs (AMD EPYC, Intel Xeon).", "r²SCAN single point in our DFT code (109 atoms): 380 s on 16 vCPUs (AMD EPYC).", "r²SCAN single point in our DFT code (154 atoms): 370 s on 16 vCPUs (AMD EPYC)."]}